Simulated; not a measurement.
{"formula": "HfTi2Pt4Sb4", "space_group": "I-42m", "property": "elastic stiffness", "method": {"name": "r²SCAN, from the stresses under strains of about 1% with the atoms relaxed, at 0 K", "program": "dft", "known_error": "In our tests of r²SCAN on semiconductors and insulators without moments, the bulk modulus was typically 6% from the measured one (167 crystals), and the shear modulus 4%, mostly too high (57)."}, "notes": ["The constants are the independent ones, in Voigt's notation, with x along a and y in the plane of a and b.", "The first three moduli are a polycrystal's, as Hill's means of Reuss's and Voigt's bounds, and they give the sound speeds and the Debye temperature. The hydrostatic bulk modulus is a single crystal's, in the limit of zero pressure. The minimum conductivity is Cahill's estimate of what vibrations alone would carry in the same solid fully disordered, at high temperature, and isn't the crystal's.", "An elastically stable crystal can still have unstable vibrations.", "The values leave out spin–orbit coupling.", "The remaining notes are on the crystal's structure and ground state.", "With spin–orbit coupling a gap in r²SCAN is usually too narrow, so it needn't be nearer the real one than the gap without."], "caution": "The crystal's structure or ground state is in some doubt; see the notes after the results.", "structure": {"cell": {"a": 6.268, "c": 12.271}, "sites": [["Hf", "2a", 0, 0, 0], ["Ti", "4d", 0, 0.5, 0.25], ["Pt", "8i", 0.2362, 0.2362, 0.1336], ["Sb", "4c", 0, 0.5, 0], ["Sb", "4e", 0, 0, 0.2663]], "relaxed_in": "r²SCAN", "starting_structure": "a calculated one from the Open Quantum Materials Database"}, "values": {"bulk_modulus_GPa": 131, "shear_modulus_GPa": 50.7, "young_modulus_GPa": 135, "poisson_ratio": 0.33, "elastically_stable": true, "elastic_constants_GPa": {"C11": 185, "C12": 107, "C13": 105, "C33": 175, "C44": 58.4, "C66": 68.2}, "density_g_per_cm3": 10.6, "hydrostatic_bulk_modulus_GPa": 131, "bulk_modulus_bounds_GPa": [131, 131], "shear_modulus_bounds_GPa": [49.3, 52.2], "universal_anisotropy_index": 0.3, "bulk_over_shear_modulus": 2.58, "young_moduli_along_x_y_z_GPa": [106, 106, 99.7], "linear_compressibilities_along_x_y_z_per_TPa": [2.41, 2.41, 2.81], "longitudinal_sound_speed_km_per_s": 4.33, "transverse_sound_speed_km_per_s": 2.19, "mean_sound_speed_km_per_s": 2.45, "debye_temperature_K": 261, "minimum_lattice_thermal_conductivity_W_per_m_K": 0.62}, "ground_state": {"method": "r²SCAN", "program": "dft", "energy_above_hull_meV_per_atom": 8, "magnetic_order": "none"}, "notes_on_the_results": {"notes": ["The remaining notes are on the crystal's structure and ground state.", "Without spin–orbit coupling, a narrow gap in r²SCAN of a compound of Sb, Te, Hg or Tl can be too wide as well as too narrow."]}, "run_times": {"this_property": ["r²SCAN relaxation in a fixed cell for the elastic constants, 2 runs (11 atoms, 75 k-points, 5 steps): 26 to 33 s each on 16 vCPUs (AMD EPYC).", "r²SCAN relaxation in a fixed cell for the elastic constants, 3 runs (11 atoms, 75 k-points): from 14 s (1 step) to 76 s (4 steps) on 4 vCPUs (AMD EPYC), summing to 2.6 min.", "Together these used 26 vCPU-minutes."]}}